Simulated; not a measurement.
{"subject": "Segregation of S to the coincidence interface of Mo(110) with Ru(0001)", "series": ["Guests at the coincidence interface of Mo(110) with Ru(0001), in which the guest changes", "S at the interfaces of Mo (bcc), in which the other material or the faces that meet changes"], "method": "Plane-wave PAW r²SCAN, at a cutoff of 450 eV, with no spin–orbit coupling, zero-point energy or entropy. The periodic cell has 154 sites and one guest for every 1.05 nm² of the interface, 9.5 Å from its images. Its size is fixed, and its second interface, whose atoms are held, is 13.3 Å away across the Mo. The learned potential PET-MAD proposed forms at the interface from 84 starts. r²SCAN relaxed 7 of those forms, mostly the likeliest to be lowest. The perfect crystal, in a cell of 128 sites, was searched likewise. The starts had the guest both on sites and in holes, and an atom that it replaces goes to the perfect crystal. A guest beside a vacancy wasn't tried, and a large one may lie lower there. Nor was it tried on the sites of the Ru or inside that, where it may lie lower. Relaxations ran to 0.015 eV/Å, looser than the program's default, on 4 k-points with a Gaussian smearing of 0.25 eV. Each energy is a single point on 24 k-points, at a smearing of 0.15 eV, with a search for lower electronic states, extrapolated to no smearing. In those the program solves a few k-points and interpolates to the rest, which isn't its default, and the search's trials take a coarser mesh. The other cells' meshes are about as dense. The other methods are such single points on r²SCAN's lowest structures, scaled to their own volume of Mo: PBEsol (360 eV, lengths × 0.9932) and RPBE (360 eV, lengths × 1.008). Neighbours are an element's atoms up to 1.25 times as far as its nearest. A segregation energy is a form's energy less that of the guest's lowest form in the perfect crystal, so a negative one means that the interface binds it. Whether the guest would dissolve or precipitate isn't tested.", "known_errors": "In our tests on 6 cases at interfaces, twice the area moved the lowest segregation energy by 0.04 eV on average (8% of the mean size, and at most 0.11 eV), and the change in the work of separation by 0.07 eV on average (8% of the mean size, and at most 0.18 eV). Harder searches on other potentials found a form over 0.05 eV lower, in the bulk or at the interface, in none of 20 random cases, and on the faces in 4 of 20. None of those tests had a compound wire or SiO2. ", "lab_check": "Too few measurements could be compared to pass or fail our segregation energies at interfaces. Against the only one, a loosely measured enthalpy at Al's interface with Al₂O₃, r²SCAN bound the guest too weakly, by 57% of the measured size.", "clean_interface": {"method": "r²SCAN", "surface_cells_of_wire_and_partner": [15, 16], "angle_between_their_shortest_lattice_vectors_deg": 24.7, "wire_strain_percent": 0, "partner_principal_strains_percent": [3.0, 0.9], "wire_thickness_A": 13.3, "partner_thickness_A": 8.6, "wire_atoms_in_a_full_layer": 15, "wire_atoms_added_at_the_interface": 0, "wires_outer_layers": [{"atoms": 15, "spacing_from_the_partners_first_layer_A": 2.27}], "pairs_across_the_interface": {"Mo-Ru": {"shortest_A": 2.43, "within_3.6_A": {"pairs_per_nm2": 51.3, "mean_A": 2.94}}}, "work_of_separation_J_m2": 4.95, "work_of_parting_one_layer_within_the_wire_J_m2": 5.99, "found_by": "learned potentials' searches over translations and the number of the wire's atoms, with the lowest forms relaxed in r²SCAN. The orientation and termination were chosen, and the interface was kept sharp."}, "in_the_perfect_crystal": [{"form": "in place of Mo", "r²SCAN": {"site_without_the_guest": {"neighbours": "14 Mo at a mean 2.91 Å", "Voronoi_volume_A3": 15.6}, "guest_to_neighbours_A": {"Mo": [2.56, 2.56, 2.59, 2.6, 2.84, 2.85, 2.88, 2.89, 2.96, 3.16, 3.19]}, "guest_Voronoi_volume_A3": 15.5, "largest_move_of_the_host_A": 0.04, "guest_Bader_charge_e": -1.05}}], "at_the_interface": [{"form": "in place of Mo, 1.1 Å from the plane", "such_places_per_nm2": 1.9, "r²SCAN": {"site_without_the_guest": {"neighbours": "1 Ru at a mean 2.43 Å and 10 Mo at a mean 2.90 Å", "Voronoi_volume_A3": 15.9}, "guest_to_neighbours_A": {"Ru": [2.47], "Mo": [2.47, 2.48, 2.53, 2.61, 2.78, 2.88, 2.92]}, "guest_Voronoi_volume_A3": 14.9, "largest_move_of_the_host_A": 0.22, "guest_Bader_charge_e": -1.04, "segregation_energy_eV": -1.41}}, {"form": "in place of Mo, 1.1 Å from the plane (the roomiest site)", "such_places_per_nm2": 0.95, "r²SCAN": {"site_without_the_guest": {"neighbours": "1 Ru at a mean 2.43 Å and 10 Mo at a mean 2.90 Å", "Voronoi_volume_A3": 15.9}, "guest_off_that_site_A": 0.43, "guest_to_neighbours_A": {"Ru": [2.42], "Mo": [2.46, 2.49, 2.52, 2.55, 2.86, 2.89, 2.9]}, "guest_Voronoi_volume_A3": 14.7, "largest_move_of_the_host_A": 0.27, "guest_Bader_charge_e": -1.04, "segregation_energy_eV": -1.31}}, {"form": "in place of Mo, 1.1 Å from the plane", "such_places_per_nm2": 1.9, "r²SCAN": {"site_without_the_guest": {"neighbours": "2 Ru at a mean 2.72 Å and 10 Mo at a mean 2.90 Å", "Voronoi_volume_A3": 15.7}, "guest_off_that_site_A": 0.31, "guest_to_neighbours_A": {"Ru": [2.41], "Mo": [2.47, 2.51, 2.53, 2.59, 2.81, 2.84, 2.94]}, "guest_Voronoi_volume_A3": 14.7, "largest_move_of_the_host_A": 0.27, "guest_Bader_charge_e": -1.01, "segregation_energy_eV": -1.16}}, {"form": "in place of Mo, 1.1 Å from the plane", "such_places_per_nm2": 1.9, "r²SCAN": {"site_without_the_guest": {"neighbours": "3 Ru at a mean 2.82 Å and 10 Mo at a mean 2.90 Å", "Voronoi_volume_A3": 15.6}, "guest_to_neighbours_A": {"Ru": [2.47], "Mo": [2.48, 2.51, 2.58, 2.63, 2.7, 2.76, 3.01]}, "guest_Voronoi_volume_A3": 14.8, "largest_move_of_the_host_A": 0.23, "guest_Bader_charge_e": -1.02, "segregation_energy_eV": -1.11}}, {"form": "in place of Mo, 1.1 Å from the plane (the tightest site)", "such_places_per_nm2": 1.9, "r²SCAN": {"site_without_the_guest": {"neighbours": "3 Ru at a mean 2.77 Å and 10 Mo at a mean 2.89 Å", "Voronoi_volume_A3": 15.3}, "guest_to_neighbours_A": {"Mo": [2.46, 2.54, 2.57, 2.58, 2.65, 2.74, 3.03, 3.06], "Ru": [2.61, 3.08, 3.16]}, "guest_Voronoi_volume_A3": 14.7, "largest_move_of_the_host_A": 0.17, "guest_Bader_charge_e": -1.02, "segregation_energy_eV": -0.9}}, {"form": "interstitial, 0.2 Å from the plane, towards the Ru", "such_places_per_nm2": 0.95, "r²SCAN": {"nearest_site_of_the_clean_cell_A": 1.73, "guest_to_neighbours_A": {"Ru": [2.15, 2.15, 2.19], "Mo": [2.26, 2.41, 2.71, 2.71]}, "guest_Voronoi_volume_A3": 11.6, "largest_move_of_the_host_A": 0.51, "guest_Bader_charge_e": -0.82, "segregation_energy_eV": -0.57}}], "lowest_form": {"segregation_energy_eV": {"r²SCAN": -1.41, "PBEsol": -1.23, "RPBE": -1.23}, "agreement": "The methods agree on the sign. In r²SCAN, PBEsol and RPBE the interface binds the guest. They span 0.18 eV, or 13% of the largest."}, "cohesion": {"method": "The cell is parted between its two materials by 13 Å of vacuum, with a dipole correction, and relaxed. The change in the work of separation is the guest's energy on the faces less that in its lowest form at the interface (Rice and Wang's measure), so a positive one strengthens it and a negative one embrittles it. This is ideal brittle parting, with no plasticity, and it matters only as far as the guest gathers there. r²SCAN relaxed 3 of the potential's forms on the faces. The two materials stay joined at the cell's second interface.", "lab_check": "This sort missed its lab check, of the sign of a guest's effect on adhesion. With the guest in the lowest form that counted on either face, r²SCAN (in some cases r²SCAN+rVV10) had the right sign in 12 of 13 cases where it lowers a measured adhesion, and in 6 of 11 where it raises one (3 of 11 before we found values on oxides' faces unsound, and stopped counting them). With the guest kept on the wire's face those were 9 of 13 and 9 of 11. Most of the measurements are loose, and a bare face can be far more reactive than a real one.", "with_the_guest_on_the_face_of_the_wire": {"form": "added, 1.7 Å beyond the outermost plane of the face of Mo", "r²SCAN": {"guest_to_neighbours_A": {"Mo": [2.38, 2.38, 2.75, 2.77]}, "largest_move_of_the_host_A": 0.09, "guest_Bader_charge_e": -0.91, "change_in_work_function_eV": 0.08, "segregation_energy_eV": -4.64}, "change_in_work_of_separation_eV_per_guest": {"r²SCAN": -3.22, "PBEsol": -2.82, "RPBE": -3.08}, "at_this_coverage": {"r²SCAN": {"J_m2": -0.49, "percent_of_the_clean_work": -9.9}}, "agreement": "The methods agree on the sign. In r²SCAN, PBEsol and RPBE it lowers the work of separation of the interface. They span 0.40 eV, or 12% of the largest."}, "with_the_guest_on_the_face_of_the_other_material": {"form": "added, 1.6 Å beyond the outermost plane of the face of Ru", "r²SCAN": {"guest_to_neighbours_A": {"Ru": [2.29, 2.3, 2.3]}, "largest_move_of_the_host_A": 0.17, "guest_Bader_charge_e": -0.52, "change_in_work_function_eV": 0.07, "segregation_energy_eV": -4.34}, "change_in_work_of_separation_eV_per_guest": {"r²SCAN": -2.92, "PBEsol": -2.6, "RPBE": -2.76}, "at_this_coverage": {"r²SCAN": {"J_m2": -0.44, "percent_of_the_clean_work": -9.0}}, "agreement": "The methods agree on the sign. In r²SCAN, PBEsol and RPBE it lowers the work of this parting, which isn't the easiest. They span 0.32 eV, or 11% of the largest."}}, "structure": {"about": "The lowest form at the interface, relaxed in r²SCAN, in Å, from the guest outwards. The interface is normal to z.", "cell": [[-5.457, -7.718, 0.0], [11.824, -2.573, 0.0], [-0.055, -0.078, 21.991]], "atoms": "S 0.00 0.00 0.00; Ru 0.43 -0.04 2.43; Mo 1.01 1.19 -1.92; Mo -0.77 -1.34 -1.94; Mo -2.52 -0.04 0.26; Mo -0.78 2.48 0.29; Mo 1.08 -2.56 0.26; Mo 2.87 -0.09 0.26; Mo -1.73 1.24 -1.99; Mo 1.98 -1.38 -1.97; Mo -1.69 -2.66 0.29; Mo 1.99 2.54 0.25; Ru -1.90 1.55 2.51; Ru -2.14 -1.17 2.55; Ru 0.66 2.73 2.52; Ru 0.10 -2.84 2.54; Ru 2.63 -1.62 2.51; Ru 2.92 1.17 2.49; Mo 0.10 -0.09 -4.18; Mo -3.51 -1.36 -1.94; Mo 0.12 3.78 -1.95; Mo -3.48 2.45 0.29; Mo 0.12 -3.92 -1.95; Mo 3.76 1.21 -1.96; Mo 3.74 -2.65 0.30; Ru -1.14 0.13 4.61; Mo -0.80 2.49 -4.18; Ru 1.34 1.27 4.58; Mo -2.63 -0.09 -4.18; Ru 1.06 -1.47 4.60; Ru -4.28 0.48 2.50; Mo -4.44 1.21 -1.93; Mo -2.61 3.79 -1.94; Mo 2.82 -0.08 -4.18; Mo 1.01 -2.65 -4.18; Mo 2.85 3.78 -1.99; Mo -4.38 -2.71 0.26; Ru -2.38 -3.90 2.46; Ru -1.67 4.21 2.57; Mo 2.85 -3.94 -1.95; Mo 1.92 2.49 -4.19; Mo 4.68 -1.36 -1.94; Mo -1.72 -2.66 -4.19; Mo 4.63 2.53 0.27; Mo -5.36 -0.11 0.30; Ru -1.42 -2.61 4.68; Ru -0.94 2.84 4.69; Ru 2.50 -4.31 2.48; Mo 5.62 0.02 0.27; Ru 5.09 -0.64 2.55; Ru -4.68 -2.17 2.61; Ru 3.55 -0.34 4.64; Ru -4.21 3.26 2.56; Ru -3.65 -0.95 4.66; Mo -3.54 2.49 -4.17; Ru -3.44 1.80 4.66; Mo 3.74 -2.65 -4.17; Ru 0.90 -4.19 4.64; Ru 1.55 4.03 4.65; Ru 5.50 2.17 2.57; Ru 3.86 2.41 4.65; Ru 3.40 -3.04 4.67; Mo 0.99 1.19 -6.42; Mo -0.83 -1.38 -6.41; Mo -4.45 -2.66 -4.18; Mo -6.25 -1.36 -1.94; Mo 4.65 2.49 -4.18; Ru 0.46 0.01 6.73; Mo -1.74 1.19 -6.41; Mo -5.36 -0.09 -4.18; Mo 1.90 -1.38 -6.41; Mo 6.48 1.22 -1.96; Mo 5.56 -0.08 -4.17; Ru -2.04 -1.15 6.74; Ru -1.84 1.55 6.72; Ru -3.23 4.51 4.64; Ru 0.65 2.72 6.73; Ru 0.19 -2.77 6.74; Ru -6.85 -0.72 2.55; Ru 2.97 1.12 6.69; Ru 2.65 -1.63 6.73; Mo 0.08 3.77 -6.41; Mo -3.56 -1.38 -6.41; Mo 3.72 1.19 -6.41; Mo 0.08 -3.95 -6.41; Ru -5.92 0.59 4.66; Mo -7.12 -2.59 0.29; Ru 6.07 0.73 4.65; Mo 7.36 2.47 0.25; Mo -2.65 3.76 -6.41; Mo -4.47 1.19 -6.41; Mo 2.81 3.76 -6.42; Ru -4.35 0.52 6.71; Mo 4.63 -1.37 -6.41; Mo 2.81 -3.95 -6.40; Ru -6.20 -2.15 4.67; Ru -2.32 -3.89 6.72; Ru -1.64 4.28 6.76; Ru 2.50 -4.32 6.70; Ru -4.55 -2.24 6.74; Ru 5.16 -0.56 6.71; Ru -4.14 3.22 6.74; Mo 0.06 -0.10 -8.63; Mo -7.17 -2.65 -4.17; Mo 7.38 2.49 -4.17; Ru -1.08 0.11 8.85; Ru 5.46 2.22 6.73; Ru 1.00 -1.43 8.83; Mo -0.85 2.47 -8.64; Ru 1.48 1.36 8.80; Mo -2.68 -0.11 -8.64; Mo -6.28 -1.38 -6.41; Mo 2.79 -0.10 -8.64; Mo 0.98 -2.67 -8.63; Mo 6.45 1.20 -6.41; Mo 1.88 2.46 -8.64; Mo -1.77 -2.68 -8.64; Ru -1.40 -2.62 8.93; Ru -0.94 2.84 8.93; Ru -3.61 -0.84 8.80; Ru 3.62 -0.36 8.84; Ru -6.84 -0.70 6.74; Mo -3.58 2.47 -8.65; Ru -3.42 1.85 8.89; Mo 3.70 -2.67 -8.63; Ru 0.95 -4.20 8.83; Ru 1.53 4.05 8.85; Ru 3.95 2.42 8.89; Ru 3.46 -2.99 8.96; Mo -4.49 -2.68 -8.63; Mo 4.61 2.47 -8.65; Mo -5.39 -0.10 -8.64; Mo 5.52 -0.09 -8.64; Ru -3.21 4.53 8.83; Ru -5.94 0.61 8.84; Ru 6.07 0.70 8.79; Ru -6.08 -2.22 8.83; Mo -0.85 -1.37 -10.85; Mo 0.87 1.12 -10.88; Mo -1.80 1.20 -10.88; Mo 1.95 -1.39 -10.86; Mo 0.05 3.78 -10.85; Mo 3.65 1.17 -10.89; Mo 0.01 -3.96 -10.86; Mo -7.22 -2.67 -8.63; Mo -3.63 -1.49 -10.88; Mo 7.34 2.48 -8.61; Mo -2.67 3.73 -10.86; Mo 2.79 3.74 -10.88; Mo -4.51 1.15 -10.89; Mo 4.61 -1.36 -10.86; Mo 2.75 -4.00 -10.86; Mo -6.36 -1.31 -10.86; Mo 6.47 1.27 -10.86"}, "run_times": ["relaxations with the learned potential PET-MAD, which propose the guest's sites, 3 runs (128 to 154 atoms): 98 to 327 s each on 16 vCPUs (AMD EPYC).", "r²SCAN relaxation, 15 runs (128 to 155 atoms): 177 to 861 s each on 8 vCPUs (AMD EPYC, Intel Xeon).", "r²SCAN single point, with a search for lower electronic states, in the DFT code, 8 runs (128 to 155 atoms): 340 to 2,356 s each on 16 vCPUs (AMD EPYC, Intel Xeon).", "r²SCAN single point, with a search for lower electronic states, in the DFT code, 2 runs (128 to 154 atoms): 34 to 91 s each on one H200.", "PBEsol stresses of the perfect crystal, for its lattice, in the DFT code (1 atoms): 5 s on 16 vCPUs (AMD EPYC).", "PBEsol single point, with a search for lower electronic states, in the DFT code, 3 runs (128 to 154 atoms): 187 to 779 s each on 16 vCPUs (AMD EPYC, Intel Xeon).", "PBEsol single point, with a search for lower electronic states, in the DFT code (128 atoms): 25 s on one H200.", "RPBE stresses of the perfect crystal, for its lattice, in the DFT code (1 atoms): 4 s on 16 vCPUs (AMD EPYC).", "RPBE single point, with a search for lower electronic states, in the DFT code, 3 runs (128 to 154 atoms): 233 to 1,498 s each on 16 vCPUs (Intel Xeon).", "RPBE single point, with a search for lower electronic states, in the DFT code (128 atoms): 15 s on one H200.", "r²SCAN relaxation (154 atoms): 15 s on one H200.", "r²SCAN relaxation, 4 runs (154 to 155 atoms): 16 to 26 s each on one H100.", "r²SCAN single point, with a search for lower electronic states, in the DFT code, 3 runs (154 to 155 atoms): 96 to 116 s each on one H100.", "PBEsol single point, with a search for lower electronic states, in the DFT code, 4 runs (154 to 155 atoms): 35 to 50 s each on one H100.", "RPBE single point, with a search for lower electronic states, in the DFT code, 4 runs (154 to 155 atoms): 37 to 40 s each on one H100."]}